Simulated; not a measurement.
{"formula": "Pt5InSi", "space_group": "P4/mmm", "property": "phonon-limited electrical resistivity", "method": {"name": "Harmonic phonons and their coupling to the electrons by linear response in r²SCAN, without spin–orbit coupling, and then the Boltzmann equation, whose result our own script scales to the converged plasma energy", "program": "dft", "known_error": "In our tests it gave 0.35 to 1.6 times the measured resistivities of 37 compounds, and typically 0.85 times."}, "notes": ["The mesh of phonons stands for a supercell 12 Å wide. The electrons' smearing of 0.4 eV, with which the phonons were calculated, can hide a weak charge-density wave. For the sums over the Fermi surface, the phonons and their coupling were interpolated onto a much denser mesh.", "The resistivity that is given without an axis is the inverse of the conductivity's mean over directions, the mean free path is a mean too, and the plasma energy a root mean square.", "Spin–orbit coupling is left out, which may matter with Pt.", "In our tests on 20 superconductors, λ in r²SCAN was typically 1.5 times the value inferred from experiment."], "caution": "Some of these results are doubtful; see the notes after them.", "structure": {"cell": {"a": 3.96, "c": 7.093}, "sites": [["Pt", "1a", 0, 0, 0], ["Pt", "4i", 0, 0.5, 0.2969], ["In", "1c", 0.5, 0.5, 0], ["Si", "1b", 0, 0, 0.5]], "relaxed_in": "r²SCAN", "starting_structure": "a calculated one from the Materials Project"}, "values": {"resistivity_300K_microohm_cm": 16, "resistivity_by_axis_300K_microohm_cm": {"a": 14, "c": 19}, "resistivity_rise_300K_percent_per_K": 0.35, "resistivity_77K_microohm_cm": 3.1, "resistivity_of_8nm_wire_along_best_of_three_axes_300K_microohm_cm": 30, "current_weighted_mean_free_path_300K_nm": 11, "drude_lifetime_300K_fs": 15, "electronic_thermal_conductivity_by_wiedemann_franz_300K_W_per_m_K": 47, "plasma_energy_eV": 4.6, "plasma_energy_by_axis_eV": {"a": 4.8, "c": 4.3}, "root_mean_square_fermi_speed_1e6_m_per_s": 0.54, "states_of_both_spins_at_fermi_level_per_eV_per_atom": 0.44, "electron_phonon_coupling_lambda": 0.3, "transport_electron_phonon_coupling": 0.31, "phonon_energy_below_which_half_of_the_transport_coupling_lies_meV": 10, "phonon_energy_below_which_half_of_the_resistivity_at_77K_lies_meV": 9.5}, "ground_state": {"method": "r²SCAN", "program": "dft", "energy_above_hull_meV_per_atom": 0, "magnetic_order": "none"}, "notes_on_the_results": {"notes": ["The density of states is averaged over much less than 0.1 eV, and a mean over that range differs from it.", "In μΩ cm, the resistivity is 1207 times the transport coupling, λ_tr, over the square of the plasma energy in eV, times 0.97 for how fully 300 K excites the phonons, and times 0.93 for the rest: the current favours the states that scatter least, and the bands change within kT of the Fermi level. The rise with temperature and the value at 77 K are by Ziman's formula, which at 77 K lay 10 to 80% above the full Boltzmann equation in our tests.", "The wire is a square one along a, the best of three directions at right angles, whose walls scatter every electron diffusely. Wires in other directions may differ: in our two tests on cubic metals, they gave up to 7% more in NiAl, and about twice as much in ReO₃.", "The mean free path isn't scaled to the converged plasma energy, and its convergence with the mesh for the Fermi surface wasn't checked. With an eighth of the points on the mesh for the Fermi surface, the resistivity comes out 4% lower, and changes by up to 5% along single directions, and the wire's differs by 2%. That is usually mostly the coarser mesh's own error, and no error bar. The full mesh's density of states is within 3% of the converged one. The phonons' own mesh wasn't refined. At q = (0.5, 0, 0), q = (0.5, 0, 0.5), q = (0.5, 0.5, 0) and q = (0.5, 0.5, 0.5) in the reciprocal axes of the cell that is given, where a distortion would double the primitive cell, the phonons are merely interpolated, so an instability there could be missed."]}, "run_times": {"this_property": ["r²SCAN single point, 2 runs (7 atoms): 6 s (96 k-points) and 11 s (810 k-points) on 4 vCPUs (AMD EPYC).", "r²SCAN relaxation (7 atoms, 384 k-points, 3 steps): 13 s on 4 vCPUs (AMD EPYC).", "r²SCAN DFPT electron–phonon coupling with its ground state, Boltzmann resistivity and Eliashberg equations (7 atoms, 486 k-points, 18-point q-mesh, 9,216-point fine k- and q-mesh): 46 min on 60 vCPUs (Intel Xeon).", "Together these used 46 vCPU-hours."]}}